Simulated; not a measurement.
{"film": "amorphous SiO₂ with one OH group to six Si", "guest": "Cs", "method": "Plane-wave PAW DFT in our DFT code, at Γ, in fixed periodic cells with one added atom of the guest. Many starts were proposed by a learned potential, and r²SCAN found every structure here, with a cutoff of 330 eV, coarse grids and a held total spin. Energies are single points at those structures, with a free spin and the program's search for lower electronic states, in r²SCAN, r²SCAN+rVV10 and PBEsol at 570 eV, and in HSE06 and DD-PBE0 at 510 eV. (The cutoffs are smooth, and the program's warnings quote their upper ends, 10% higher.) Another method may prefer another site, spin or path than r²SCAN's. DD-PBE0 is PBE0 with 1/ε∞ of exact exchange, here 0.47. A full shell with a wide gap was tested for a magnetic state only in r²SCAN. There is no spin–orbit coupling, and no thermal or zero-point term. A cell's highest filled and lowest empty Kohn–Sham levels are given where they lie at the guest, shifted for its images, which can put them outside the gap.", "cells": "The film is modelled by 5 periodic cells, with no surface, which were chosen from 12 for a low energy and a wide gap. Each was built from chosen groups, with no dangling bond, by Wooten, Winer and Weaire's bond switching on our own rough springs, at a chosen 2.15 g/cm³, so its chemistry is assumed, and a deposited film has more defects. The learned potential PET-MAD-S 1.6 then relaxed each, with or without a brief anneal, and kept whichever of 60 or more local disturbances lowered it, and r²SCAN+rVV10 relaxed it to zero stress. This record uses 3 of them.", "check_against_measurements": "We found no measured energy of solution or charge level to check these against. Ten ions' bonds in silica, two silicate glasses and As₂Se₃ were a mean of 3.7% from those in X-ray absorption, and mostly too long, which missed our mark of 3%. The measured ions have compensating charges nearby, which these lack, and six are in a glass of another composition.", "known_errors": "Cells scatter by a median 0.14 eV, and in 10 trials another seed's first search moved the stablest energy by a mean of 0.15 eV (each about 6% of a typical one), and at worst by 0.65 eV. In cells four times as large, 9 energies at charge +1 moved by a mean of 0.02 eV (about 1%), 16 at +2 by 0.10 eV (2%), and 10 at higher charges by 0.25 eV (5%), and at worst by 0.53 eV. About a tenth of charged sites have a potential that is centred away from the guest, and can be further off. VASP's r²SCAN, at the same structures, differed from 21 energies of solution by a mean of 0.04 eV (1.5%). A search twice as hard found a site over 0.1 eV lower for 16 of 81 charges, and ended that much higher for 3. Real films have rarer and deeper sites, and other defects, than a few small cells do, and their density may differ.", "film_alone": {"atoms_in_a_cell": {"Si": 36, "O": 75, "H": 6}, "density_g_per_cm3": 2.2, "r²SCAN_permittivity_at_Γ_as_a_median_of_three_cells": {"static": 3.94, "optical": 2.13}, "gap_at_Γ_eV": {"r²SCAN": 6.36, "r²SCAN+rVV10": 6.23, "PBEsol": 5.64, "HSE06": 7.5, "DD-PBE0": 10.59}}, "definitions": "An energy of solution is that of moving one atom from its own crystal (bcc Cs, relaxed in each semilocal method on a dense mesh), or from the vacuum, to the lowest site found in a cell. Any electrons go to or from the middle of that method's gap. A real contact sets another Fermi level, and each eV higher adds the charge × 1 eV, so a negative energy needn't mean that the metal dissolves. A charge is the whole cell's, and needn't be the guest's oxidation state. Its images are corrected by Kumagai and Oba's scheme. Charges from 0 to +1 were tried. A learned potential relaxed over 100 starts in a cell, in its voids and its bonds, and at each charge r²SCAN relaxed the lowest few and some others. The guest replaces no atom, so a slow reaction with the film could end lower. A charge has values only if r²SCAN leaves no loose electron, hole or spin in the film in at least half of the cells, though the film's own bonds may take up or give a pair of electrons. A level under 0 or over the gap lies in a band. Two of the film's atoms count as bonded up to 0.33 Å over their covalent radii's sum, unless both are Si, Ge, B or P and they share two or more N, O or C neighbours. A bond is listed as broken or made only if their distance also changes by over 0.5 Å, and a metal's contacts with metals, Si or Ge aren't listed.", "stablest_charge_at_mid-gap": {"r²SCAN": "+1", "r²SCAN+rVV10": "+1", "PBEsol": "+1", "HSE06": "+1", "DD-PBE0": "+1"}, "its_mean_energy_of_solution_eV": {"from_its_crystal": {"r²SCAN": -2.89, "r²SCAN+rVV10": -3.19, "PBEsol": -2.65}, "from_the_free_atom": {"r²SCAN": -3.57, "r²SCAN+rVV10": -3.96, "PBEsol": -3.42, "HSE06": -3.59, "DD-PBE0": -4.01}}, "references'_moments_μB": {"the_free_atom": 1.0}, "methods_agree_on": {"the_sign_from_its_crystal": true, "the_sign_from_the_free_atom": true}, "by_charge": {"+1": {"mean_from_its_crystal_eV": {"r²SCAN": -2.89, "r²SCAN+rVV10": -3.19, "PBEsol": -2.65}, "mean_from_the_free_atom_eV": {"r²SCAN": -3.57, "r²SCAN+rVV10": -3.96, "PBEsol": -3.42, "HSE06": -3.59, "DD-PBE0": -4.01}, "r²SCAN_lowest_sites": {"cell 1": {"from_its_crystal_eV": -2.76, "charge_correction_in_that_eV": 0.5, "film's_bonds_changed": "none", "neighbours_Å": "O 3.17, O 3.28, O 3.35, O 3.40, O 3.45, O 3.52", "guest's_Bader_charge_e": 0.95, "cell's_moment_μB": 0, "atoms_within_3.6_Å_of_the_guest_xyz": "O -1.89 2.29 1.10; O 0.48 -2.13 2.45; O 1.01 0.84 -3.08; O -2.15 -1.40 -2.22; O 2.71 -0.74 2.00; O 2.41 -1.19 -2.26"}, "cell 2": {"from_its_crystal_eV": -3.04, "charge_correction_in_that_eV": 0.49, "film's_bonds_changed": "none", "neighbours_Å": "O 3.15, O 3.26, O 3.30, O 3.48, O 3.48", "guest's_Bader_charge_e": 0.95, "cell's_moment_μB": 0, "atoms_within_3.6_Å_of_the_guest_xyz": "O 1.74 -2.55 0.63; O 1.78 2.57 -0.95; O 1.62 0.10 -2.87; O -0.44 -1.56 -3.08; H 2.51 -2.16 1.09; O 0.49 2.28 2.59"}, "cell 3": {"from_its_crystal_eV": -2.87, "charge_correction_in_that_eV": 0.47, "film's_bonds_changed": "none", "neighbours_Å": "O 2.93, O 3.10, O 3.11, O 3.28, O 3.32, O 3.37, O 3.37, O 3.45, O 3.54, O 3.55, O 3.61", "guest's_Bader_charge_e": 0.92, "cell's_moment_μB": 0, "atoms_within_3.6_Å_of_the_guest_xyz": "O -1.59 -2.37 0.64; O 0.14 3.09 0.22; O 1.95 -0.75 2.30; H -1.01 -3.01 0.20; O -3.10 1.05 0.00; O 2.56 -1.93 -0.88; O -1.06 -1.72 -2.70; O 2.96 1.25 1.04; O 2.18 2.39 -1.22; O -2.59 0.33 -2.39; O -1.20 -1.34 3.06"}}}}, "charges_with_no_value": {"0": "In r²SCAN an electron lies in the film, away from the guest, in most or all of the cells."}, "run_times": ["the guest's starting places, by geometry alone, 3 runs: 10 to 13 s each on 4 vCPUs (AMD EPYC 9755).", "relaxations with a learned potential, and not DFT, 12 runs (118 atoms): 3 to 42 s each on one shared H100.", "relaxations at each charge, in r²SCAN at the searches' cutoff, in our DFT code, 3 runs (118 atoms): 30 to 34 s each on one H100.", "single points in r²SCAN, then r²SCAN+rVV10, then PBEsol, with the search for lower states, in our DFT code, 6 runs (117 to 118 atoms): 43 to 114 s each on 8 vCPUs (AMD EPYC, AMD EPYC 9755, Intel Xeon).", "single points in HSE06, then DD-PBE0, with the search for lower states, in our DFT code, 3 runs (117 atoms): 13 to 15 s each on one H200.", "single points in HSE06, then DD-PBE0, with the search for lower states, in our DFT code, 3 runs (118 atoms): 15 to 18 s each on one H100.", "relaxations of the film with the guest taken out, in r²SCAN at the searches' cutoff, in our DFT code, 3 runs (117 atoms): 40 to 67 s each on 4 vCPUs (AMD EPYC 9755).", "single points in r²SCAN, with the search for lower states, in our DFT code (117 atoms): 69 s on 8 vCPUs (AMD EPYC 9755).", "the free atom in r²SCAN, in our DFT code (1 atoms): 30 s on 8 vCPUs (AMD EPYC).", "the free atom in r²SCAN+rVV10, in our DFT code (1 atoms): 37 s on 8 vCPUs (AMD EPYC).", "the free atom in PBEsol, in our DFT code (1 atoms): 22 s on 8 vCPUs (AMD EPYC).", "the free atom in HSE06, in our DFT code (1 atoms): 32 s on 8 vCPUs (AMD EPYC).", "the free atom in DD-PBE0, in our DFT code (1 atoms): 45 s on 8 vCPUs (AMD EPYC).", "the guest's own crystal, relaxed in r²SCAN, in our DFT code (1 atoms): 26 s on 8 vCPUs (AMD EPYC).", "the guest's own crystal, relaxed in r²SCAN+rVV10, in our DFT code (1 atoms): 19 s on 8 vCPUs (AMD EPYC).", "the guest's own crystal, relaxed in PBEsol, in our DFT code (1 atoms): 12 s on 8 vCPUs (AMD EPYC)."]}